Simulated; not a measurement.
{"formula": "Sc2WCo5B2", "space_group": "P4/mbm", "property": "relaxed structure and formation energy", "method": {"name": "r²SCAN", "program": "dft", "known_error": "On magnetic metals in our tests, it missed measured formation enthalpies by 0.08 eV per atom and volumes by 2% on average. Its competing phases and elements may have used any of our builds. Put on one zero, their energies agreed within 0.13 meV per atom in nine of ten, but about one magnetic run in fifty ended in another state."}, "notes": ["A learned potential took the relaxation's first steps, and DFT finished it. No distortion of lower symmetry was looked for, except any that an order of spins or orbitals brings, so the crystal may be unstable against one.", "The values with spin–orbit coupling rest on a further run, with no atom moved and the spins started along c. All the others leave it out.", "The hull is built from a list of measured and predicted phases of these elements, in the same method. Most of those were relaxed by a learned potential and then loosely by DFT, which in a few left the potential's cell as it was.", "In our tests the cohesive energies of 22 transition metals missed by 0.4 eV per atom on average, and a compound carries its elements' errors in proportion.", "The states at the Fermi level are averaged over about 0.1 eV.", "A label such as Co1 counts that element's sites, in the structure's order.", "Our list of phases has no other structure of this formula, so none was compared.", "r²SCAN puts the magnetic metals Cr, Fe and Co too low in energy beside many of their compounds, so one that has been made can seem unstable, most of all where that element is among its competing phases. In our tests, the formation energies of CoSb, Co₂P, Zr₂Co, HfCo₂, FeGe, FeSi and Cr₃Si lay about 0.1 to 0.2 eV per atom above measured ones, but those of Pt's alloys with Cr or Fe (CrPt₃, FePt, FePt₃ and Fe₃Pt) lay about as far below.", "r²SCAN can give a metal moments that are too large, or that the real one lacks, and can choose the wrong order."], "caution": "Some of these results are doubtful; see the notes after them.", "structure": {"cell": {"a": 8.886, "c": 2.917}, "sites": [["Sc", "4g", 0.1766, 0.6766, 0], ["W", "2a", 0, 0, 0], ["Co", "2c", 0, 0.5, 0.5], ["Co", "8j", 0.0675, 0.2242, 0.5], ["B", "4g", 0.3822, 0.8822, 0]], "relaxed_in": "r²SCAN", "before_relaxation": {"source": "a calculated one from the Alexandria database", "space_group": "P4/mbm", "cell": {"a": 8.804, "c": 2.998}, "sites": [["Sc", "4g", 0.1762, 0.6762, 0], ["W", "2a", 0, 0, 0], ["Co", "2c", 0, 0.5, 0.5], ["Co", "8j", 0.0694, 0.2245, 0.5], ["B", "4g", 0.3832, 0.8832, 0]]}}, "values": {"formation_energy_eV_per_atom": -0.348, "energy_above_hull_meV_per_atom": 27, "cohesive_energy_eV_per_atom": 5.55, "band_gap_eV": 0.0, "states_at_fermi_level_per_eV_per_atom": 0.34, "unenhanced_sommerfeld_coefficient_mJ_per_K2_per_mol_of_atoms": 0.79, "density_g_per_cm3": 8.51, "volume_Å3_per_atom": 11.52, "magnetic_order": "ferromagnetic", "kind_of_order_is_decided_in_this_method": false, "net_moment_μB_per_formula_unit": 3.09, "formation_energy_with_spin_orbit_eV_per_atom": -0.347, "band_gap_with_spin_orbit_eV": 0.0, "states_at_fermi_level_with_spin_orbit_per_eV_per_atom": 0.35, "dimensions_of_bonding": 3, "is_polar": false, "nearest_neighbours_Å": {"Co–B": 2.07, "W–Co": 2.54, "Sc–B": 2.58}, "neighbours": {"Sc": "3 B (1 at 2.58 and 2 at 2.67 Å), 10 Co (2 at 2.66, 4 at 2.73 and 4 at 2.76 Å), 2 Sc at 2.92 Å and 2 W at 3.27 Å", "W": "8 Co at 2.54 Å, 2 W at 2.92 Å and 4 Sc at 3.27 Å", "Co1": "4 B at 2.08 Å, 4 Co at 2.52 Å and 4 Sc at 2.66 Å", "Co2": "2 B at 2.07 Å (89° apart), 2 Co at 2.52 and 2.62 Å, 2 W at 2.54 Å and 4 Sc (2 at 2.73 and 2 at 2.76 Å)", "B": "6 Co (4 at 2.07 and 2 at 2.08 Å) and 3 Sc (1 at 2.58 and 2 at 2.67 Å)"}, "lowest_mixture_of_other_formulas": [{"formula": "ScCo2", "space_group": "Fd-3m", "share_of_atoms": 0.45, "formation_energy_eV_per_atom": -0.275, "structure_is_from": "the Materials Project"}, {"formula": "WCoB", "space_group": "Pnma", "share_of_atoms": 0.3, "formation_energy_eV_per_atom": -0.37, "structure_is_from": "the Materials Project"}, {"formula": "ScCo2B2", "space_group": "I4/mmm", "share_of_atoms": 0.25, "formation_energy_eV_per_atom": -0.562, "structure_is_by_analogy": true}], "energy_above_that_mixture_meV_per_atom": 27}, "notes_on_the_results": {"notes": ["The formation energy is relative to hcp Sc (ferromagnetic in r²SCAN, unlike the real metal; the moments lower that metal by about 40 meV per Sc atom), bcc W, ferromagnetic fcc Co (lower in r²SCAN than its usual form) and α-rhombohedral B.", "The magnetic order is undecided, since the lowest states are too close to rank with confidence."]}, "run_times": {"relaxation_and_ground_state": ["The learned potential PET-OMat, first guess at the structure, which DFT may not use (20 atoms): 8 s on 4 vCPUs (AMD EPYC).", "r²SCAN single point, 2 runs (20 atoms): 38 s (224 k-points, light settings) and 39 s (40 k-points, spin-polarised) on 4 vCPUs (Intel Xeon).", "r²SCAN single point, 84 runs (spin-polarised): from 16 s to 5.4 min (both of those: 20 atoms, 224 k-points, light settings) on 16 vCPUs, summing to 97 min.", "r²SCAN relaxation, 9 runs (20 atoms, spin-polarised): from 47 s (162 k-points, 2 steps) to 1.8 min (396 k-points, 4 steps) on 16 vCPUs (Intel Xeon), summing to 11 min.", "r²SCAN single point (20 atoms, 224 k-points, spin-polarised, light settings): 14 min on 32 vCPUs (Intel Xeon).", "r²SCAN single point with band energies (20 atoms, 384 k-points, bands at 125 k-points, spin-polarised): 23 s on 16 vCPUs (AMD EPYC).", "r²SCAN single point with density of states (20 atoms, 108 k-points, 864-point k-mesh for the density of states, spin-polarised): 28 s on 16 vCPUs (Intel Xeon).", "r²SCAN+SOC single point with density of states (20 atoms, 108 k-points, 864-point k-mesh for the density of states): 1.7 min on 16 vCPUs (Intel Xeon).", "Together these used 37 vCPU-hours."]}}